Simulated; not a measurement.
{"formula": "LaIr3Si2", "space_group": "Imma", "property": "orbital make-up of the electronic states", "method": {"name": "r²SCAN, with Löwdin's projections of the states", "program": "our DFT code", "known_error": "In our tests on 61 crystals, our DFT code and VASP agreed within 0.05 eV on a centre and 1 point on a share nine times in ten, but another choice of orbitals often changes a share by 10 to 60% of itself, and typically moves a centre by 0.1 eV, or by 0.3 for an early metal's d and 0.7 for a metal's p."}, "notes": ["Our DFT code projects the states on free atoms' orbitals, made orthogonal by Löwdin's method, and our own script averages over energy, so counts and shares are approximate.", "A shell's centre is the mean energy of the middle 80% of its filled states, over all its element's atoms, and its marks are the means around their 10% and 90% points. Its count includes its share of the bonds, so a formally empty shell has one too.", "Energies are from the Fermi level, and states are counted down to −12 eV, or −17 for La 5d and Si 3p. A shell may have gaps between its marks, so its centre is a mean and needn't be a level. Weight in a distant band can pull a mark far out, and the centre too.", "Densities of states are of both spins, and are converged to about 5%, except beside narrow peaks and in dips. Those at the Fermi level are averaged over about 0.1 eV, so beside a steep edge they take in its tail.", "The rest of the states lies in shells that aren't named, such as most elements' outer s, or in no orbital, as between the atoms. Most metals' empty p shells aren't projected on, so their neighbours' counts and shares take in part of that weight.", "The d shell of La is wide enough to take in part of the neighbours' states, so its weight in the filled states and at the Fermi level can be too high.", "The f shell of La is empty in the free atom, so its count is mixed in from other states, and its weight in the filled states and at the Fermi level depends much on the projection.", "These states are calculated without spin–orbit coupling, which would split Ir 5d."], "structure": {"cell": {"a": 7.189, "b": 9.832, "c": 5.648}, "sites": [["La", "4e", 0, 0.25, 0.7221], ["Ir", "4c", 0.25, 0.25, 0.25], ["Ir", "8f", 0.2798, 0, 0], ["Si", "8h", 0, 0.0786, 0.2025]], "relaxed_in": "r²SCAN", "starting_structure": "a calculated one from the Open Quantum Materials Database"}, "values": {"filled_shells": {"La 5d": {"electrons_per_atom": 2.2, "centre_eV": -3.23, "lower_mark_eV": -7.9, "upper_mark_eV": -0.7}, "La 4f": {"electrons_per_atom": 0.2, "centre_eV": -2.34, "lower_mark_eV": -5.2, "upper_mark_eV": -0.5}, "Ir 5d": {"electrons_per_atom": 8.1, "centre_eV": -3.31, "lower_mark_eV": -6.2, "upper_mark_eV": -1.3}, "Si 3p": {"electrons_per_atom": 2.8, "centre_eV": -4.79, "lower_mark_eV": -8.1, "upper_mark_eV": -1.3}}, "states_at_the_fermi_level_per_eV_per_atom": 0.21, "mean_states_per_eV_per_atom_in_ranges_from_the_fermi_level": {"−1.5 to 0 eV": 0.55, "−0.3 to 0 eV": 0.29, "0 to 0.3 eV": 0.18, "0 to 1.5 eV": 0.32}, "shares_at_the_fermi_level_percent": {"Ir 5d": 43, "Si 3p": 18, "La 5d": 15, "La 4f": 3, "the rest": 21}, "states_at_the_fermi_level_per_eV_per_atom_of_its_element": {"La 5d": 0.19, "La 4f": 0.043, "Ir 5d": 0.18, "Si 3p": 0.11}}, "ground_state": {"method": "r²SCAN", "program": "our DFT code", "energy_above_hull_meV_per_atom": 0, "magnetic_order": "none"}, "notes_on_the_results": {"notes": ["Within 1.5 eV of the Fermi level the density of states, per eV and atom and averaged over about 0.1 eV, is highest (1.13) at the lower end of that range. Within 1.5 eV of the Fermi level it is lowest (0.15) at +0.40 eV.", "The remaining notes are on the crystal's structure and ground state.", "An estimate puts this formula's other structure higher. It rests on a stored DFT result in ABINIT's r²SCAN, shifted by a fit to the scale of our DFT code's r²SCAN. Only the shift depends on a structure that a learned potential relaxed."]}, "run_times": {"this_property": ["Our DFT code, r²SCAN single point with density of states (12 atoms, 8×8×8 k-mesh, 15×15×15 k-mesh for the density of states): 44 s on 16 vCPUs (AMD EPYC)."]}}